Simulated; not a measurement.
{"formula": "CsRbGeSeS2", "space_group": "C2/m", "property": "Bader charges", "method": {"name": "r²SCAN+rVV10, with Bader's analysis of the density", "program": "our DFT code", "known_error": "In our tests on over 100 crystals, our DFT code's and VASP's mean charges of an element differed by 0.01 e in the median, and by about 0.3 e at most, in perchlorates, where our DFT code's match a calculation with all the electrons."}, "notes": ["Sites are numbered by element in the order of the structure's list, and are given only where an element's atoms differ by 0.05 e or more.", "A Bader charge is not an oxidation state: in a salt it's usually smaller, and in an alloy it also counts how the atoms share the space.", "Our own script averages the atoms' charges, and gives any maximum of the density on a bond between two like atoms of a non-metal or metalloid to those atoms.", "The remaining notes are on the crystal's structure and ground state.", "The gap in r²SCAN+rVV10 is typically 20 to 30% too narrow, by our tests."], "values": {"mean_charges_e": {"Cs": 0.81, "Rb": 0.83, "Ge": 1.31, "Se": -0.96, "S": -0.99}, "charges_of_unlike_sites_e": {"S1": -0.95, "S2": -1.04}, "mean_basin_volumes_Å3": {"Cs": 39.8, "Rb": 28.9, "Ge": 14.1, "Se": 42.6, "S": 36.3}}, "structure": {"cell": {"a": 13.922, "b": 7.115, "c": 10.045, "beta": 127.04}, "sites": [["Cs", "4i", 0.196, 0, 0.8115], ["Rb", "4i", 0.4148, 0, 0.6483], ["Ge", "4i", 0.1185, 0, 0.1856], ["Se", "4i", 0.3051, 0, 0.2431], ["S", "4g", 0, 0.2363, 0], ["S", "4i", 0.1149, 0, 0.3969]], "relaxed_in": "r²SCAN+rVV10", "starting_structure": "a calculated one from the Open Quantum Materials Database"}, "ground_state": {"method": "r²SCAN+rVV10", "program": "our DFT code", "energy_above_hull_meV_per_atom": 6, "magnetic_order": "none"}, "run_times": {"this_property": ["Our DFT code, r²SCAN+rVV10 single point with Bader charges (12 atoms, 108 k-points): 15 s on 16 vCPUs (Intel Xeon)."]}}